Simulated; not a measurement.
{"formula": "K3GaS3", "space_group": "P2_1/c", "property": "orbital make-up of the electronic states", "method": {"name": "r²SCAN+rVV10, with Löwdin's projections of the states", "program": "our DFT code", "known_error": "In our tests on 61 crystals, our DFT code and VASP agreed within 0.05 eV on a centre and 1 point on a share nine times in ten, but another choice of orbitals often changes a share by 10 to 60% of itself, and typically moves a centre by 0.1 eV, or by 0.3 for an early metal's d and 0.7 for a metal's p."}, "notes": ["Our DFT code projects the states on free atoms' orbitals, made orthogonal by Löwdin's method, and our own script averages over energy, so counts and shares are approximate.", "A shell's centre is the mean energy of the middle 80% of its filled states, over all its element's atoms, and its marks are the means around their 10% and 90% points. Its count includes its share of the bonds, so a formally empty shell has one too.", "Energies are from the valence-band top, and states are counted down to −17 eV. A shell may have gaps between its marks, so its centre is a mean and needn't be a level. Weight in a distant band can pull a mark far out, and the centre too.", "The shares of the highest filled and the lowest empty state are means over any states that are degenerate with them. Those within 0.3 eV can differ, since a flatter band nearby can outweigh that state.", "The remaining notes are on the crystal's structure and ground state.", "The gap in r²SCAN+rVV10 is typically 20 to 30% too narrow, by our tests."], "caution": "Some of these results are doubtful; see the notes after them.", "structure": {"cell": {"a": 7.695, "b": 12.374, "c": 10.015, "beta": 127.35}, "sites": [["K", "4e", 0.1224, 0.1234, 0.4752], ["K", "4e", 0.1586, 0.093, 0.8909], ["K", "4e", 0.3625, 0.6864, 0.5746], ["Ga", "4e", 0.4359, 0.0618, 0.3357], ["S", "4e", 0.1535, 0.1786, 0.1894], ["S", "4e", 0.3448, 0.6075, 0.8767], ["S", "4e", 0.3725, 0.5504, 0.2652]], "relaxed_in": "r²SCAN+rVV10", "starting_structure": "a calculated one from the Materials Project"}, "values": {"filled_shells": {"K 3p": {"electrons_per_atom": 6.0, "centre_eV": -12.94, "lower_mark_eV": -13.2, "upper_mark_eV": -12.7}, "Ga 4s": {"electrons_per_atom": 0.9, "centre_eV": -6.8, "lower_mark_eV": -12.6, "upper_mark_eV": -4.5}, "Ga 4p": {"electrons_per_atom": 1.8, "centre_eV": null, "lower_mark_eV": null, "upper_mark_eV": -1.6}, "S 3p": {"electrons_per_atom": 5.0, "centre_eV": -1.09, "lower_mark_eV": -3.5, "upper_mark_eV": -0.2}}, "shares_within_0.3_eV_of_the_valence_band_top_percent": {"S 3p": 96, "the rest": 3}, "shares_within_0.3_eV_of_the_conduction_band_bottom_percent": {"S 3p": 13, "Ga 4s": 12, "Ga 4p": 1, "the rest": 75}, "shares_of_the_highest_filled_state_percent": {"S 3p": 98, "the rest": 2}, "shares_of_the_lowest_empty_state_percent": {"Ga 4s": 8, "S 3p": 8, "the rest": 84}}, "ground_state": {"method": "r²SCAN+rVV10", "program": "our DFT code", "energy_above_hull_meV_per_atom": 0, "magnetic_order": "none"}, "notes_on_the_results": {"notes": ["Part of Ga 4p lies far down, among the s bands, which pull its lower mark down to −11.9 eV, and can pull its centre too, which comes out at −5.36 eV, so neither is given as a value.", "The highest energy at which K 3p holds most of the states is −12.67 eV, and the next band begins 0.25 eV above that.", "The rest of the states lies in shells that aren't named, such as most elements' outer s, or in no orbital, as between the atoms. At the conduction-band bottom it is so large that the named shells are a poor description. Most metals' empty p shells aren't projected on, so their neighbours' counts and shares take in part of that weight."]}, "run_times": {"this_property": ["Our DFT code, r²SCAN+rVV10 single point with density of states (28 atoms, 48 k-points, 280-point k-mesh for the density of states): 1.8 min on 16 vCPUs (AMD EPYC)."]}}